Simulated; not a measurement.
{"formula": "AuCdSb", "space_group": "F-43m", "property": "Seebeck coefficient against doping and temperature", "of": {"carriers": "holes"}, "method": {"name": "Boltzmann equation at a constant relaxation time, on r²SCAN's bands with spin–orbit coupling", "program": "The DFT code and BoltzTraP2 26.3.1", "known_error": "In our tests on six undoped semimetals at 300 K, it had the wrong sign in four, and missed the measured coefficients by 9 to 177 μV/K. In later tests with the DFT code on ScAs and WSi₂, whose bands overlap by over 1 eV, it had the right signs, and missed their small coefficients by up to 7 μV/K. Our only test on a doped crystal whose bands overlap by over 0.1 eV in r²SCAN was Cu₃SbSe₄, which is really a semiconductor, and there it missed measured coefficients by up to 340 μV/K."}, "notes": ["Each mass is that of one parabolic band with as many holes and the same conductivity or Seebeck coefficient. Those are of the holes alone, and count the undoped crystal's own among them.", "While one sign of carrier conducts, the coefficient depends on how the relaxation time changes with energy, and not on its length. The second set of values has scattering in proportion to the density of states, which in doped crystals missed measurements by more, nearly always falling short, and sometimes had the wrong sign. Among undoped semimetals it had the measured sign in CoSi, NbP, NbAs, TaAs and ScAs, but on r²SCAN's bands not in Fe₂VAl.", "Doping only moves the Fermi level in the static crystal's bands, which is crude at 10²¹ per cm³. Phonon drag and polarons are left out, and whether the crystal can be so doped or so heated isn't calculated."], "caution": "Some of these results are doubtful; see the notes after them.", "values": {"net_doping_per_cm3": [1e+18, 1e+19, 1e+20, 1e+21], "seebeck_coefficient_microvolt_per_K": {"300 K": [2, 2, 2, 3], "600 K": [2, 2, 2, 5], "900 K": [2, 2, 2, 6]}, "seebeck_coefficient_with_scattering_by_density_of_states_microvolt_per_K": {"300 K": [2, 2, 2, 1], "600 K": [2, 2, 2, 2], "900 K": [2, 2, 2, 2]}, "conductivity_over_relaxation_time_1e18_per_ohm_m_s": {"300 K": [400, 400, 400, 410], "600 K": [400, 400, 410, 410], "900 K": [410, 410, 410, 420]}, "undoped_seebeck_coefficient_microvolt_per_K": {"300 K": 2, "600 K": 2, "900 K": 2}, "undoped_seebeck_coefficient_with_scattering_by_density_of_states_microvolt_per_K": {"300 K": 2, "600 K": 2, "900 K": 2}, "undoped_conductivity_over_relaxation_time_1e18_per_ohm_m_s": {"300 K": 400, "600 K": 400, "900 K": 410}, "undoped_carriers_of_each_sign_per_cm3": {"300 K": 2.1e+21, "600 K": 2.1e+21, "900 K": 2.2e+21}, "fermi_level_below_the_valence_band_top_eV": {"300 K": [0.87, 0.87, 0.88, 0.97], "600 K": [0.87, 0.87, 0.88, 0.97], "900 K": [0.87, 0.87, 0.88, 0.97]}, "conductivity_mass_in_electron_masses": {"300 K": [0.28, 0.28, 0.28, 0.3], "600 K": [0.28, 0.28, 0.29, 0.3], "900 K": [0.29, 0.29, 0.29, 0.3]}, "seebeck_mass_in_electron_masses": {"300 K": [0.89, 0.89, 0.88, 0.82], "600 K": [0.88, 0.88, 0.88, 0.85], "900 K": [0.88, 0.88, 0.88, 0.86]}, "highest_power_factor_over_relaxation_time_1e10_W_per_m_K2_s": {"300 K": 0.27, "600 K": 0.86, "900 K": 1.3}, "doping_at_that_power_factor_per_cm3": {"300 K": 1e+21, "600 K": 1e+21, "900 K": 1e+21}, "seebeck_coefficient_at_that_power_factor_microvolt_per_K": {"300 K": 3, "600 K": 5, "900 K": 6}, "overlap_of_these_bands_eV": 1.66}, "structure": {"cell": {"a": 6.605}, "sites": [["Au", "4a", 0, 0, 0], ["Cd", "4c", 0.25, 0.25, 0.25], ["Sb", "4d", 0.75, 0.75, 0.75]], "relaxed_in": "r²SCAN", "starting_structure": "a calculated one from the Materials Project"}, "ground_state": {"method": "r²SCAN", "program": "dft", "energy_above_hull_meV_per_atom": 8, "magnetic_order": "none"}, "notes_on_the_results": {"notes": ["The undoped crystal's own electrons and holes change the coefficient by 10 μV/K or more up to 10²¹ per cm³ at 300 K, up to 10²¹ at 600 K and up to 10²¹ at 900 K, and the second set's often at heavier doping and lower temperature too. Those values hang on the overlap, and on giving electrons and holes the same relaxation time. r²SCAN can close a real gap. HSE06 gives these bands no gap.", "The bands have an overlap of 1.66 eV, against an overlap of 1.56 eV without spin–orbit coupling. A narrow gap or an overlap can change much with the method, and these results with it.", "Within 0.3 eV of their top, the valence bands have maxima at Γ (one valley).", "BoltzTraP2 interpolated the bands from 642 k-points that symmetry leaves distinct, and misses further points in and around the overlap by about 7 meV.", "If the real crystal has a gap, even HSE06 may leave it too narrow or closed, since the structure was relaxed without one, which can move the bonds that set it.", "The undoped values hang on the overlap, and the coefficient above all on the assumption that electrons and holes have the same relaxation time.", "The highest power factor is sought among the dopings of 10¹⁷ to 10²¹ per cm³ that give the coefficient the carriers' own sign, and leave the Fermi level within 0.5 eV of the overlap. At 300, 600 and 900 K it is still rising at one of those limits. At 300, 600 and 900 K its coefficient is under 100 μV/K in size, so the carriers' own conduction of heat would leave a poor thermoelectric."]}, "run_times": {"this_property": ["r²SCAN+SOC single point with band energies, 2 runs (3 atoms, 9×9×9 k-mesh): 15 s (bands at 29 k-points) and 23 s (bands at 136 k-points) on 4 vCPUs (AMD EPYC).", "r²SCAN+SOC single point with band energies, 2 runs (3 atoms, 9×9×9 k-mesh): 13 s (bands at 248 k-points) and 14 s (bands at 249 k-points) on 16 vCPUs (AMD EPYC).", "BoltzTraP2, band interpolation and Boltzmann transport (3 atoms, 10 bands, 642 irreducible k-points): 31 s on 4 vCPUs (AMD EPYC).", "BoltzTraP2, band interpolation and search for valleys (3 atoms, 10 bands, 642 irreducible k-points): 28 s on 4 vCPUs (AMD EPYC).", "Together these used 14 vCPU-minutes."]}}